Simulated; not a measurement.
{"formula": "CuCrZrS4", "space_group": "P2/m", "property": "electric field gradients and quadrupole couplings", "method": {"name": "r²SCAN", "program": "dft", "known_error": "In our tests on 74 crystals, none a known magnet or with a U, 83 quadrupole couplings lay typically 10% from the measured ones, but small ones can be far off, and in four salts with nearly degenerate d orbitals Fe's Mössbauer splittings were mostly 1.6 to 3 times too large."}, "notes": ["The gradients are for atoms at rest. Vzz is the tensor's principal value of largest size. A coupling is the size of eQVzz/h, for the isotope's tabulated quadrupole moment Q (Stone, IAEA, INDC(NDS)-0833, 2021). A site's number counts its element's sites in the structure's order.", "The gradients are those of the magnetic state, whose order, uneven filling of the orbitals or slight distortion can give a site a gradient or an asymmetry that the structure's symmetry forbids. Where it makes a site's atoms differ, the largest is given. An NQR line leaves out the hyperfine field of that order, which would split it.", "The remaining notes are on the crystal's structure and ground state.", "r²SCAN can choose the wrong magnetic order, or give one to a crystal that really has none."], "caution": "Some of these results are doubtful; see the notes after them.", "values": {"sites": {"Cu": {"Vzz_1e21_V_per_m2": 0.77, "asymmetry": 0.35, "Vzz_axis": "at 77° to its shortest bond (to S)", "isotope": "63Cu", "quadrupole_coupling_size_MHz": 4.1, "highest_NQR_line_MHz": 2.09}, "Cr": {"Vzz_1e21_V_per_m2": -1.31, "asymmetry": 0.81, "isotope": "53Cr", "quadrupole_coupling_size_MHz": 4.76, "highest_NQR_line_MHz": 2.63}, "Zr": {"Vzz_1e21_V_per_m2": -2.64, "asymmetry": 0.07, "isotope": "91Zr", "quadrupole_coupling_size_MHz": 11.2, "highest_NQR_line_MHz": 3.36}, "S1": {"Vzz_1e21_V_per_m2": -4.64, "asymmetry": 0.71, "isotope": "33S", "quadrupole_coupling_size_MHz": 7.78, "highest_NQR_line_MHz": 4.21}, "S2": {"Vzz_1e21_V_per_m2": 4.59, "asymmetry": 0.74, "isotope": "33S", "quadrupole_coupling_size_MHz": 7.7, "highest_NQR_line_MHz": 4.18}}}, "structure": {"cell": {"a": 5.878, "b": 3.573, "c": 6.109, "beta": 92.11}, "sites": [["Cu", "1a", 0, 0, 0], ["Cr", "1d", 0.5, 0, 0], ["Zr", "1h", 0.5, 0.5, 0.5], ["S", "2m", 0.2521, 0, 0.3124], ["S", "2n", 0.2595, 0.5, 0.8408]], "relaxed_in": "r²SCAN", "starting_structure": "a calculated one from the Materials Project"}, "ground_state": {"method": "r²SCAN", "program": "dft", "energy_above_hull_meV_per_atom": 75, "magnetic_order": "antiferromagnetic"}, "notes_on_the_results": {"notes": ["By Löwdin's projections, Cu's d orbitals hold 9.74 electrons, and dxy + dx²−y² − (dxz + dyz)/2 − dz² is −0.01, with z along the axis of Vzz. These counts move charge from anions to cations, so they compare only between sites with like neighbours, and to about 0.03 electron. A positive imbalance makes Vzz more positive, but uneven p orbitals, which aren't counted, often outweigh it.", "Where the asymmetry is near 1, Vzz's sign and axis say little.", "The remaining notes are on the crystal's structure and ground state.", "The crystal lies 75 meV per atom above another structure of this formula, one from the Materials Project in space group Imma.", "Calculated moments can open a gap as narrow as this crystal's in one that is really a metal, as r²SCAN's do in TaSe₂, though a real gap may also be wider."]}, "run_times": {"this_property": ["r²SCAN single point with electric field gradients (14 atoms, 336 k-points, spin-polarised): 37 s on 16 vCPUs (AMD EPYC).", "r²SCAN single point (14 atoms, 336 k-points, spin-polarised): 44 s on 16 vCPUs (AMD EPYC).", "Together these used 22 vCPU-minutes."]}}